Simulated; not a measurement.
{"formula": "V3Mn4Co", "space_group": "P4/mmm", "property": "magnetic moments under pressure", "method": {"name": "r²SCAN, from cells of slightly less and more volume with the shape and atoms relaxed, at 0 K", "program": "dft", "known_error": "In our tests of r²SCAN on three strongly magnetic metals, the net moment's fall with pressure was within 12% of the measured one in two of them, but three times too small in YFe₂, and in 29 crystals whose d ln m/d ln V was 1 or more, another meta-GGA found no magnetic order in half, and typically differed by a factor of two in the rest."}, "notes": ["r²SCAN can give V, Cr or Mn moments that are too large, or that the real metal lacks, and may then make it far too soft. In one test, on ten metals in which a third or more of the atoms were of those elements and had at least 1 μB, three bulk moduli were 24 to 43% below the measured ones, and the rest within 18%.", "The remaining notes are on the crystal's structure and ground state.", "r²SCAN puts the magnetic metals Cr, Fe and Co too low in energy beside many of their compounds, so one that has been made can seem unstable, most of all where that element is among its competing phases.", "r²SCAN can give a metal moments that are too large, or that the real one lacks, and can choose the wrong order.", "r²SCAN's large moments on V made several metals' volumes over 5% too large in our tests."], "values": {"log_moment_slope_with_log_volume": 1.69, "hydrostatic_bulk_modulus_GPa": 115}, "structure": {"cell": {"a": 2.951, "c": 11.69}, "sites": [["V", "1a", 0, 0, 0], ["V", "2g", 0, 0, 0.2531], ["Mn", "2h", 0.5, 0.5, 0.1272], ["Mn", "2h", 0.5, 0.5, 0.3821], ["Co", "1b", 0, 0, 0.5]], "relaxed_in": "r²SCAN", "starting_structure": "a calculated one from the Alexandria database"}, "ground_state": {"method": "r²SCAN", "program": "dft", "energy_above_hull_meV_per_atom": 22, "magnetic_order": "ferrimagnetic"}, "notes_on_the_results": {"notes": ["With 2% less and more volume (steps of 0.02 in ln V), and the shape and atoms relaxed, in the same magnetic order, the pressure changes by +2.40 and −2.18 GPa, which is a bulk modulus of 115 GPa. Each 1% of volume changes a by 0.34% and c by 0.32%.", "The integral of the spin density's size, which is 2.50 μB per atom, changes by −3.47% when squeezed and by +3.29% when stretched, so d ln m/d ln V is 1.69. The net moment changes by +0.010 and −0.007 μB per formula unit."]}, "run_times": {"this_property": ["r²SCAN relaxation in a fixed cell, 5 runs (8 atoms, 864 k-points, spin-polarised): from 18 s (2 steps) to 41 s (3 steps) on 16 vCPUs (Intel Xeon), summing to 2.2 min."]}}